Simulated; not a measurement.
{"formula": "Hf2Ti2Nb3", "space_group": "R-3m", "property": "magnetic ground state among collinear orders", "method": {"name": "r²SCAN", "program": "dft", "known_error": "On metals with no moment on V to Ni or in an f shell in our tests, it told rightly whether a magnet has a net moment or is an antiferromagnet in 4 of 7, gave moments to 7 of 18 that have no magnetic order, and made weak magnets' moments several times too large. Its competing phases and elements may have used any of our builds. Put on one zero, their energies agreed within 0.13 meV per atom in nine of ten, but about one magnetic run in fifty ended in another state."}, "notes": ["The moments are spins alone, and a site's is that within a sphere whose radius is about 0.4 of its atom's shortest bond.", "A label such as Nb2 counts that element's sites, in the structure's order.", "The values with spin–orbit coupling rest on a further run, with no atom moved and the spins started along c. All the others leave it out.", "r²SCAN can give a metal moments that are too large, or that the real one lacks, and can choose the wrong order."], "caution": "Some of these results are doubtful; see the notes after them.", "values": {"magnetic_order": "antiferromagnetic", "kind_of_order_is_decided_in_this_method": true, "net_moment_μB_per_formula_unit": 0.0, "site_moments_μB": {"Hf": [0.12, -0.12], "Ti": [1.1, -1.1], "Nb2": [0.19, -0.19]}, "with_spin_orbit": {"sizes_of_spin_moments_μB": {"Ti": 1.09, "Nb": {"from": 0.0, "to": 0.19}}}, "without_it_on_the_same_k_points": {"sizes_of_spin_moments_μB": {"Ti": 1.09, "Nb": {"from": 0.0, "to": 0.2}}}, "list_of_orders": [{"order": "the ground state's order (spins opposed in all of the Ti–Ti pairs at 3.26 Å and none at 5.84 Å)", "energy_meV_per_magnetic_atom": -88}, {"order": "spins opposed in all of the Ti–Ti pairs at 3.26 Å and all at 5.84 Å", "energy_meV_per_magnetic_atom": -77}, {"order": "no moments", "energy_meV_per_magnetic_atom": 0}]}, "structure": {"cell": {"a": 4.704, "c": 20.927}, "sites": [["Hf", "6c", 0, 0, 0.428], ["Ti", "6c", 0, 0, 0.2901], ["Nb", "3a", 0, 0, 0], ["Nb", "6c", 0, 0, 0.1486]], "relaxed_in": "r²SCAN", "starting_structure": "a calculated one from the Alexandria database"}, "ground_state": {"method": "r²SCAN", "program": "dft", "energy_above_hull_meV_per_atom": 83}, "notes_on_the_results": {"notes": ["By their coarse meshes of k-points, the list's energies can be several meV off.", "Spins are opposed in all of the Ti–Ti pairs at 3.26 Å and in none at 4.70 Å. The spins form (001) layers 1.8 to 5.2 Å apart, two up and two down.", "This is the lowest state found from 26 collinear starts. The list's distances and energies, per Ti, are from rougher runs with fewer k-points, on one structure close to the final one. With the two compared states relaxed and with the full k-points, this state lies 47 meV per Ti below the state without moments."]}}